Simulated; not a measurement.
{"material": "amorphous Zr₇₂Hf₂₈ oxynitride with 16% N", "family": "amorphous high-κ oxides", "design": {"base": "Zr", "second": "Hf", "second_percent": 28, "third": null, "third_percent": 0, "fourth": null, "fourth_percent": 0, "nitrogen": 16}, "nominal_atomic_percent": {"Hf": 9.82, "N": 10.39, "O": 54.55, "Zr": 25.25}, "method": "The learned potential PET-MAD-S 1.6 cooled 6 melts of about 98 atoms (starting temperature 4100 to 4500 K) at 91 to 290 K/ps, with its pressure corrected to DFT's, to 45% of their starting temperature, and then to 300 K in a few ps. r²SCAN+rVV10 then relaxed each glass's atoms and volume at 0 K. Springs kept the hot anions from pairing. So fast a quench leaves more disorder than a real glass has, and the composition may really crystallise or unmix. VASP then calculated the cells in r²SCAN+rVV10 at one k-point, without spin. A cell counts as relaxed if no force is over 0.15 eV/Å. A learned potential proposes how the ions follow a strain or a field, and directions in which it slides are pinned. That can leave one cell's modulus a fifth too high. The moduli are Voigt's averages, an upper bound. Neighbours are counted within 1.32 times the cation's usual distance to its three nearest anions, and their means are over the cations. The mean bond length averages each kind of bond's median. The formation energy is from the elements' crystals and molecules, whose runs had their own cutoff and k-meshes, with no correction. The electrons' responses are plain r²SCAN's. The spectrum is of independent electrons on a finer mesh, with the empty bands raised by HSE06's shift. Tauc's line is fitted where α is 30,000 to 200,000 per cm, and no gap is given where it ends well below the cells' lowest transitions. The index is at 633 nm, from ε∞ in a finite field, with that spectrum's dispersion.", "check_against_measurements": {"summary": "Against measurements on dense films and bulk glasses of oxides and oxynitrides, this method's mean error, and its root-mean-square error in a change, were: density 1% low and 5% (45 cases); Young's modulus 18% low and 21% (29 cases); index 1% high and 3% (34 cases); dielectric constant κ 3% low and 37% (76 cases); Tauc gap 13% low and 23% (31 cases, and 1 with no value). Over amorphous materials of all sorts, they were 1% high and 2% for 50 bond lengths, and 1% high and 13% for 53 coordination numbers. No formation energy or thermal conductivity was compared.", "properties": {"density": {"bar": "met", "least_change_taken_as_resolved": "12%"}, "Young's modulus": {"bar": "missed, with an error in a change of 21% (23% among films), against a bar of 11% and 64% for predicting no change", "least_change_taken_as_resolved": "26%"}, "refractive index": {"bar": "missed, with an error in a change of 4.1% among films, against a bar of 3.5% and 19% for predicting no change", "least_change_taken_as_resolved": "7%"}, "dielectric constant κ": {"bar": "missed, with an error in a change of 37% (45% among films), against a bar of 15% and 90% for predicting no change", "least_change_taken_as_resolved": "57%"}, "Tauc gap": {"bar": "missed, with an error in a change of 23%, against a bar of 9% and 39% for predicting no change", "least_change_taken_as_resolved": "26%"}, "mean bond length": {"bar": "missed, with an error in a change of 2.7% among films, against a bar of 2% and 22% for predicting no change", "least_change_taken_as_resolved": "4%"}, "mean coordination number": {"bar": "missed, with an error in a change of 13% (15% among films), against a bar of 10% and 69% for predicting no change", "least_change_taken_as_resolved": "17%"}}}, "known_limit": "In the comparison with measurements, five of nine films with much La or Zr had a calculated κ of 1.6 to 1.8 times the measured one, though two of LaLuO₃ had a third too little. So a rise in κ that comes from adding either may not be real.", "density_g_per_cm3": {"mean": 6.637, "standard_error": 0.091, "cells": 6}, "youngs_modulus_gpa": {"mean": 145.894, "standard_error": 7.659, "cells": 6}, "refractive_index": {"mean": 2.288, "standard_error": 0.018, "cells": 4}, "static_dielectric_constant": {"mean": 23.967, "standard_error": 1.515, "cells": 4}, "tauc_gap_ev": {"mean": 3.904, "standard_error": 0.054, "cells": 4}, "mean_coordination": {"mean": 6.278, "standard_error": 0.079, "cells": 6}, "mean_bond_length_angstrom": {"mean": 2.133, "standard_error": 0.003, "cells": 6}, "formation_energy_ev_per_atom": {"mean": -3.324, "standard_error": 0.011, "cells": 6}, "reuss_lower_bound_on_youngs_modulus_gpa": 135.092, "neighbours": {"Hf": {"N": {"number": 1.158, "median_distance_angstrom": 2.117}, "O": {"number": 5.0, "median_distance_angstrom": 2.116}}, "N": {"Hf": {"number": 1.1, "median_distance_angstrom": 2.117}, "Zr": {"number": 2.667, "median_distance_angstrom": 2.145}}, "O": {"Hf": {"number": 0.891, "median_distance_angstrom": 2.116}, "Zr": {"number": 2.425, "median_distance_angstrom": 2.138}}, "Zr": {"N": {"number": 1.081, "median_distance_angstrom": 2.145}, "O": {"number": 5.243, "median_distance_angstrom": 2.138}}}, "spectrum": {"note": "Near and below the gap it includes the defect states that so fast a quench leaves.", "photon_energy_ev": [2.9, 3.4, 3.9, 4.4, 4.9, 5.4, 5.9, 6.4, 6.9], "epsilon_2": [0.0, 0.0, 0.026, 0.396, 1.346, 2.523, 3.802, 4.663, 5.586]}, "notes_on_the_results": {"remarks": ["4 of the 6 melts showed Bragg peaks at first, and ended amorphous only when cooled again, faster.", "HSE06's highest filled and lowest empty levels at Γ, which may be a defect's, lie 4.15, 3.94, 3.84, 3.79 eV apart in the cells. It puts the six levels on each side of the gap 0.93 eV further apart, on average, than r²SCAN does.", "Tauc's line is fitted to the cells' mean r²SCAN spectrum of independent electrons, raised by that much, where α is 30,000 to 200,000 cm⁻¹. α first reaches 10,000 cm⁻¹ at 4.20 eV and 100,000 cm⁻¹ at 4.80 eV.", "The cells' own indices are 2.339, 2.269, 2.284, 2.260, and those cells' mean density is 6.617 g/cm³."]}, "run_times": ["melt and quench on the learned potential PET-MAD-S 1.6 (with VASP's single points, to correct its pressure), 6 runs (97 to 100 atoms): 6,239 to 11,391 s each on 4 vCPUs (AMD EPYC).", "r²SCAN+rVV10 relaxation in VASP, 6 runs (97 to 100 atoms): 355 to 1,494 s each on 16 vCPUs (AMD EPYC).", "r²SCAN response to a field in VASP, 4 runs (97 to 100 atoms): 1,178 to 2,354 s each on 16 vCPUs (AMD EPYC, Intel Xeon).", "r²SCAN+rVV10 force constants in VASP, 4 runs (97 to 100 atoms): 431 to 1,132 s each on 16 vCPUs (AMD EPYC, Intel Xeon).", "r²SCAN+rVV10 elastic constants in VASP, 6 runs (97 to 100 atoms): 771 to 1,853 s each on 16 vCPUs (AMD EPYC, Intel Xeon).", "HSE06 levels in VASP, 4 runs (97 to 100 atoms): 257 to 354 s each on 16 vCPUs (AMD EPYC).", "r²SCAN optical spectrum in VASP, 4 runs (97 to 100 atoms): 678 to 992 s each on 16 vCPUs (AMD EPYC, Intel Xeon)."]}